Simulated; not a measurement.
{"formula": "DyRu2Zn20", "space_group": "Fd-3m", "property": "orbital make-up of the electronic states", "method": {"name": "r²SCAN, with Löwdin's projections of the states", "program": "our DFT code", "known_error": "In our tests on 61 crystals, our DFT code and VASP agreed within 0.05 eV on a centre and 1 point on a share nine times in ten, but another choice of orbitals often changes a share by 10 to 60% of itself, and typically moves a centre by 0.1 eV, or by 0.3 for an early metal's d and 0.7 for a metal's p."}, "notes": ["Our DFT code projects the states on free atoms' orbitals, made orthogonal by Löwdin's method, and our own script averages over energy, so counts and shares are approximate.", "A shell's centre is the mean energy of the middle 80% of its filled states, over all its element's atoms, and its marks are the means around their 10% and 90% points. Its count includes its share of the bonds, so a formally empty shell has one too.", "In our tests against measurement (in arXiv:1505.05245 and arXiv:2007.11150), r²SCAN put the d states of Zn and Cd 1.6 to 3.2 eV too high.", "Energies are from the Fermi level, and states are counted down to −12 eV, or −17 for Dy 5d and Zn 3d. A shell may have gaps between its marks, so its centre is a mean and needn't be a level. Weight in a distant band can pull a mark far out, and the centre too.", "Densities of states are of both spins, and are converged to about 5%, except beside narrow peaks and in dips. Those at the Fermi level are averaged over about 0.1 eV, so beside a steep edge they take in its tail.", "The d shell of Dy is wide enough to take in part of the neighbours' states, so its weight in the filled states and at the Fermi level can be too high.", "The remaining notes are on the crystal's structure and ground state.", "Dy is calculated as trivalent, with its 4f electrons held in the core, so their moment and levels are left out. Its PAW file is pslibrary's, regenerated with an added f projector that was set by agreement with VASP."], "caution": "Some of these results are doubtful; see the notes after them.", "structure": {"origin_choice": 2, "cell": {"a": 14.054}, "sites": [["Dy", "8a", 0.125, 0.125, 0.125], ["Ru", "16d", 0.5, 0.5, 0.5], ["Zn", "16c", 0, 0, 0], ["Zn", "48f", 0.4881, 0.125, 0.125], ["Zn", "96g", 0.0593, 0.0593, 0.325]], "relaxed_in": "r²SCAN", "starting_structure": "a calculated one from the Materials Project"}, "values": {"filled_shells": {"Dy 5d": {"electrons_per_atom": 3.5, "centre_eV": -1.82, "lower_mark_eV": -6.1, "upper_mark_eV": -0.3}, "Ru 4d": {"electrons_per_atom": 8.1, "centre_eV": -2.23, "lower_mark_eV": -5.5, "upper_mark_eV": -1.0}, "Zn 3d": {"electrons_per_atom": 10.0, "centre_eV": -7.34, "lower_mark_eV": -7.9, "upper_mark_eV": -6.8}}, "states_at_the_fermi_level_per_eV_per_atom": 0.3, "mean_states_per_eV_per_atom_in_ranges_from_the_fermi_level": {"−1.5 to 0 eV": 0.38, "−0.3 to 0 eV": 0.36, "0 to 0.3 eV": 0.21, "0 to 1.5 eV": 0.23}, "shares_at_the_fermi_level_percent": {"Ru 4d": 18, "Dy 5d": 10, "Zn 3d": 2, "the rest": 70}, "states_at_the_fermi_level_per_eV_per_atom_of_its_element": {"Dy 5d": 0.69, "Ru 4d": 0.61, "Zn 3d": 0.008}}, "ground_state": {"method": "r²SCAN", "program": "our DFT code", "energy_above_hull_meV_per_atom": 7, "magnetic_order_without_4f_moments": "none"}, "notes_on_the_results": {"notes": ["Within 1.5 eV of the Fermi level the density of states, per eV and atom and averaged over about 0.1 eV, is highest (0.61) at the lower end of that range. Within 1.5 eV of the Fermi level it is lowest (0.15) at +0.85 eV.", "The rest of the states lies in shells that aren't named, such as most elements' outer s, or in no orbital, as between the atoms. At the Fermi level it is so large that the named shells are a poor description. Most metals' empty p shells aren't projected on, so their neighbours' counts and shares take in part of that weight."]}, "run_times": {"this_property": ["Our DFT code, r²SCAN single point with density of states (46 atoms, 5×5×5 k-mesh, 8×8×8 k-mesh for the density of states): 1.7 min on 16 vCPUs (Intel Xeon)."]}}